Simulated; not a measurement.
{"material": "amorphous Ge₃₀Sb₈Se₃₅Te₂₇", "nominal_atomic_percent": {"Ge": 30.0, "Sb": 8.0, "Se": 35.0, "Te": 27.0}, "how_its_cells_were_made": "A learned potential (a NEP) cooled 6 melts of about 100 atoms (starting temperature 1200 K) at 0.7 K/ps, under 0.3 GPa, and another, PET-MAD, annealed them. VASP, in r²SCAN+rVV10 without spin, then relaxed each glass's atoms and volume at 0 K. The melts were cooled under a load, which was chosen to bring six trial glasses near their measured densities. So fast a quench leaves more disorder than a real glass has, and the composition may really crystallise or unmix.", "cell": "Number 6 of 6. One cell's values scatter about the glass's.", "atoms_in_the_cell": {"Ge": 30, "Sb": 8, "Se": 35, "Te": 27}, "structure": {"method": "A learned potential's quench, last relaxed in r²SCAN+rVV10 by our DFT code.", "cubic_cell_side_angstrom": 14.681, "positions_angstrom": {"Ge": [[14.49, 8.87, 7.23], [7.09, 12.72, 1.5], [3.21, 13.14, 8.81], [10.57, 0.96, 14.04], [7.71, 2.67, 11.92], [11.23, 12.03, 9.48], [1.51, 5.08, 1.47], [8.24, 14.49, 9.87], [10.6, 11.78, 0.75], [14.35, 10.48, 2.2], [13.67, 6.87, 4.29], [14.01, 12.58, 7.99], [3.26, 5.39, 4.69], [6.5, 7.18, 6.69], [6.99, 11.73, 9.01], [1.49, 13.54, 1.48], [3.31, 5.83, 8.89], [5.32, 2.81, 13.86], [8.94, 9.19, 11.1], [13.75, 14.07, 0.56], [2.85, 3.01, 1.27], [1.83, 10.95, 13.5], [8.35, 8.57, 0.05], [3.19, 8.36, 6.66], [14.26, 1.49, 8.58], [2.81, 1.99, 8.48], [6.92, 3.72, 5.56], [12.76, 13.78, 2.76], [1.18, 9.21, 10.28], [11.76, 2.78, 2.09]], "Sb": [[10.01, 6.04, 5.36], [13.36, 6.14, 10.25], [6.61, 7.09, 1.47], [3.58, 13.36, 11.57], [14.05, 7.51, 14.43], [4.79, 0.44, 3.15], [6.67, 12.27, 4.94], [10.68, 2.73, 9.52]], "Se": [[0.16, 9.46, 12.66], [1.38, 0.88, 10.06], [4.91, 7.32, 4.91], [6.17, 4.44, 12.35], [2.01, 10.8, 1.17], [7.36, 5.1, 7.46], [8.22, 13.36, 7.77], [13.62, 12.28, 10.27], [4.42, 0.36, 7.92], [2.01, 6.07, 6.9], [12.5, 12.37, 14.07], [9.64, 1.74, 1.44], [3.0, 2.28, 13.66], [1.24, 13.14, 12.77], [8.67, 12.75, 14.4], [7.65, 14.17, 3.34], [7.36, 2.02, 9.65], [13.47, 8.68, 9.57], [6.84, 12.92, 11.07], [4.18, 3.7, 9.45], [12.68, 1.16, 3.87], [6.83, 1.02, 13.41], [0.31, 5.16, 14.1], [7.23, 9.29, 12.75], [4.95, 7.64, 8.61], [8.09, 9.64, 8.94], [7.61, 1.59, 6.3], [10.96, 12.23, 3.05], [1.55, 12.42, 7.21], [13.16, 2.74, 10.27], [0.15, 12.62, 3.54], [4.57, 3.37, 5.26], [12.91, 14.63, 7.39], [10.53, 9.4, 0.55], [13.1, 6.89, 6.59]], "Te": [[12.02, 6.76, 12.67], [10.16, 3.35, 12.42], [10.01, 1.39, 5.24], [8.88, 6.57, 10.98], [1.96, 1.32, 3.05], [7.01, 10.46, 2.79], [0.83, 8.71, 4.03], [8.31, 4.65, 3.58], [11.5, 3.38, 6.43], [4.07, 10.66, 12.25], [4.58, 7.16, 14.14], [10.62, 14.51, 10.75], [0.02, 4.56, 3.55], [13.21, 1.85, 14.53], [10.72, 5.91, 9.03], [4.85, 13.75, 0.61], [3.95, 12.9, 4.63], [8.34, 8.62, 5.63], [2.06, 6.68, 10.97], [8.87, 6.0, 0.17], [5.39, 3.53, 1.68], [11.4, 7.05, 3.06], [1.0, 2.7, 6.78], [10.96, 10.57, 11.73], [2.76, 7.39, 1.56], [4.74, 11.15, 7.95], [12.77, 10.86, 6.51]]}}, "density": {"method": "The volume that VASP's r²SCAN+rVV10 gave after the learned potential's quench.", "known_error": "It was about 4% under the measured density in 32 chalcogenide glasses and films.", "g_per_cm3": 4.91}, "thermal_conductivity": {"method": "Calculated by the harmonic theory of Allen and Feldman, in r²SCAN+rVV10 without spin, by our plane-wave PAW DFT code. That relaxed the cell's atoms again at its volume, to 0.003 eV/Å, and found its force constants by perturbation theory, at 300 eV and Γ. They were interpolated to 4×4×4 wavevectors, with the long-ranged forces of the Born charges. A mode's diffusivity sums its couplings to the others by the heat flux, and we gave that sum's delta function a Gaussian's standard deviation of 0.35 meV, which is four spacings of the lower half of the modes. The modes have Bose–Einstein statistics, and the structure is frozen at every temperature. Anharmonicity, the long free paths of sound waves, any electrons' heat and a film's interfaces are left out.", "known_error": "It usually reads low, and it failed its check on changes. For about 35 chalcogenide glasses and films at room temperature, it gave a median of about 0.75 of the measured value, and 0.6 to 1.15 for eight in ten. Most bulk selenides read about 0.7, as did Ge₂Sb₂Te₅, the best-measured film, while one laboratory's films and two Te-rich glasses mostly read high. It followed the changes among bulk Ge–Ga–Se glasses, but among like tellurides it did worse than assuming none. Other temperatures are unchecked, and many such glasses soften or crystallise below 600 K.", "at_300_k_w_per_m_k": 0.136, "along_x_y_and_z_at_300_k_w_per_m_k": [0.143, 0.143, 0.122], "by_temperature_w_per_m_k": {"100 K": 0.126, "150 K": 0.132, "200 K": 0.134, "250 K": 0.135, "300 K": 0.136, "400 K": 0.137, "500 K": 0.137, "600 K": 0.137}}, "dielectric_response": {"method": "Perturbation theory in r²SCAN+rVV10 by our DFT code, on one shifted k-point, with the ions' part from the harmonic modes at Γ. One soft mode can dominate that part in a cell.", "known_error": "These weren't checked against measurements, and defect levels in a quenched cell's gap can inflate them. In 99 chalcogenide cells the electronic constant was a median 6% above that of a method in VASP, and the static one 9%. In this cell, the program warned that the k-points may be too few for this response.", "electronic_dielectric_constant": 10.6, "static_dielectric_constant": 22.7, "mean_born_charges_e": {"Ge": 2.26, "Sb": 2.95, "Se": -1.64, "Te": -1.25}}, "run_times": ["r²SCAN+rVV10 relaxation, perturbation theory with a field and Allen–Feldman sums in our DFT code (100 atoms): 1,342 s on 16 vCPUs (AMD EPYC)."]}